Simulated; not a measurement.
{"formula": "HfNbC2", "space_group": "R-3m", "property": "orbital make-up of the electronic states", "method": {"name": "r²SCAN, with Löwdin's projections of the states", "program": "our DFT code", "known_error": "In our tests on 61 crystals, our DFT code and VASP agreed within 0.05 eV on a centre and 1 point on a share nine times in ten, but another choice of orbitals often changes a share by 10 to 60% of itself, and typically moves a centre by 0.1 eV, or by 0.3 for an early metal's d and 0.7 for a metal's p."}, "notes": ["Our DFT code projects the states on free atoms' orbitals, made orthogonal by Löwdin's method, and our own script averages over energy, so counts and shares are approximate.", "A shell's centre is the mean energy of the middle 80% of its filled states, over all its element's atoms, and its marks are the means around their 10% and 90% points. Its count includes its share of the bonds, so a formally empty shell has one too.", "Energies are from the Fermi level, and states are counted down to −17 eV. A shell may have gaps between its marks, so its centre is a mean and needn't be a level. Weight in a distant band can pull a mark far out, and the centre too.", "Densities of states are of both spins, and are converged to about 5%, except beside narrow peaks and in dips. Those at the Fermi level are averaged over about 0.1 eV, so beside a steep edge they take in its tail.", "The rest of the states lies in shells that aren't named, such as most elements' outer s, or in no orbital, as between the atoms. Most metals' empty p shells aren't projected on, so their neighbours' counts and shares take in part of that weight.", "These states are calculated without spin–orbit coupling, which would split Hf 5d."], "structure": {"cell": {"a": 3.218, "c": 15.81}, "sites": [["Hf", "3a", 0, 0, 0], ["Nb", "3b", 0, 0, 0.5], ["C", "6c", 0, 0, 0.2477]], "relaxed_in": "r²SCAN", "starting_structure": "a calculated one from the Materials Project"}, "values": {"filled_shells": {"Hf 5d": {"electrons_per_atom": 2.8, "centre_eV": null, "lower_mark_eV": null, "upper_mark_eV": -1.8}, "Nb 4d": {"electrons_per_atom": 3.8, "centre_eV": null, "lower_mark_eV": null, "upper_mark_eV": -1.3}, "C 2p": {"electrons_per_atom": 3.3, "centre_eV": -3.9, "lower_mark_eV": -5.8, "upper_mark_eV": -1.7}}, "states_at_the_fermi_level_per_eV_per_atom": 0.31, "mean_states_per_eV_per_atom_in_ranges_from_the_fermi_level": {"−1.5 to 0 eV": 0.19, "−0.3 to 0 eV": 0.3, "0 to 0.3 eV": 0.3, "0 to 1.5 eV": 0.31}, "shares_at_the_fermi_level_percent": {"Nb 4d": 50, "C 2p": 28, "Hf 5d": 19, "the rest": 4}, "states_at_the_fermi_level_per_eV_per_atom_of_its_element": {"Hf 5d": 0.23, "Nb 4d": 0.62, "C 2p": 0.17}}, "ground_state": {"method": "r²SCAN", "program": "our DFT code", "energy_above_hull_meV_per_atom": 0, "magnetic_order": "none"}, "notes_on_the_results": {"notes": ["Part of Hf 5d lies far down, among the s bands, which pull its lower mark down to −11.3 eV, and can pull its centre too, which comes out at −4.61 eV, so neither is given as a value.", "Part of Nb 4d lies far down, among the s bands, which pull its lower mark down to −9.9 eV, and can pull its centre too, which comes out at −4.40 eV, so neither is given as a value.", "Within 1.5 eV of the Fermi level the density of states, per eV and atom and averaged over about 0.1 eV, is highest (0.37) at the upper end of that range. Within 1.5 eV of the Fermi level it is lowest (0.12) at −1.30 eV."]}, "run_times": {"this_property": ["Our DFT code, r²SCAN single point with density of states (4 atoms, 13×13×13 k-mesh, 24×24×24 k-mesh for the density of states): 9 s on 16 vCPUs (AMD EPYC)."]}}